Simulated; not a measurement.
{"formula": "SrAu2O4", "space_group": "I4_1/a", "property": "electronic permittivity and Born charges", "method": {"name": "HSE06 perturbation theory, with the ions held, on the structure from r²SCAN", "program": "dft", "known_error": "In our tests of HSE06 on 19 crystals without moments, the electronic permittivity was typically 2% from the measured one, and at worst 35% too low."}, "notes": ["The indices and the reflectance, at normal incidence, hold well below the gap and above the vibrations, and the polarisability is by Clausius and Mossotti's relation. A single permittivity is a mean over directions, and the single index and the reflectance follow from the mean electronic permittivity. The principal indices are listed lowest first, and the birefringence is their spread.", "Tensors have x along a and y in the plane of a and b, and a Born tensor is that of the atom at its site's listed position, with a row for each direction of the field.", "The structure's stability wasn't tested in HSE06.", "The values leave out spin–orbit coupling.", "The remaining notes are on the crystal's structure and ground state.", "In our tests on compounds of Rh, Ir, Pd, Pt or Au with oxygen or a halogen, the gap in r²SCAN was typically 30 to 50% narrower than HSE06's, which may itself be too wide.", "With spin–orbit coupling a gap in r²SCAN is usually too narrow, so it needn't be nearer the real one than the gap without."], "values": {"electronic_permittivity": 5.34, "refractive_index": 2.31, "principal_refractive_indices": [2.199, 2.199, 2.518], "birefringence": 0.319, "reflectance_below_the_gap": 0.157, "electronic_polarisability_Å3_per_formula_unit": 13.9, "electronic_permittivity_tensor": [[4.84, 0, 0], [0, 4.84, 0], [0, 0, 6.34]], "born_charges_e": [{"site": "Sr", "mean": 2.66, "tensor": [[2.78, 0.05, 0], [-0.05, 2.78, 0], [0, 0, 2.43]]}, {"site": "Au", "mean": 2.15, "tensor": [[2.86, -0.79, 0.33], [-0.81, 0.66, 0.87], [-0.53, 0.26, 2.93]]}, {"site": "O", "mean": -1.74, "tensor": [[-1.41, -0.32, 0.7], [-0.29, -1.74, 0.62], [0.65, 0.66, -2.07]]}]}, "structure": {"origin_choice": 2, "cell": {"a": 6.212, "c": 10.189}, "sites": [["Sr", "4a", 0, 0.25, 0.125], ["Au", "8d", 0, 0, 0.5], ["O", "16f", 0.151, 0.4692, 0.3269]], "relaxed_in": "r²SCAN", "starting_structure": "a measured one from the Crystallography Open Database"}, "ground_state": {"method": "r²SCAN", "program": "dft", "energy_above_hull_meV_per_atom": 0, "magnetic_order": "none"}, "run_times": {"this_property": ["HSE06 single point (14 atoms, 3×3×3 k-mesh): 19 s on 16 vCPUs (AMD EPYC).", "HSE06 DFPT permittivity and Born charges with their ground state (14 atoms, 3×3×3 k-mesh, 6×6×6 k-mesh for the field's response in a reduced basis, 2×2×2 k-mesh for the exact exchange in that response): 10 min on 16 vCPUs (AMD EPYC).", "Together these used 2.7 vCPU-hours."]}}